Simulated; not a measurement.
{"formula": "CsSrCuBr4", "space_group": "P2_1/m", "property": "Bader charges", "method": {"name": "r²SCAN+rVV10, with Bader's analysis of the density", "program": "our DFT code", "known_error": "In our tests on over 100 crystals, our DFT code's and VASP's mean charges of an element differed by 0.01 e in the median, and by about 0.3 e at most, in perchlorates, where our DFT code's match a calculation with all the electrons."}, "notes": ["A Bader charge is not an oxidation state: in a salt it's usually smaller, and in an alloy it also counts how the atoms share the space.", "Our own script averages the atoms' charges, and gives any maximum of the density on a bond between two like atoms of a non-metal or metalloid to those atoms.", "The remaining notes are on the crystal's structure and ground state.", "r²SCAN binds monovalent Cu in halides too weakly against divalent Cu and the metal, by 0.3 to 0.5 eV for each Cu atom in our tests against measurement. So it makes the real CuCl, CuBr and CuI unstable, and halides with less Cu too stable.", "r²SCAN+rVV10 puts Cu's and Ag's filled d levels too high, so such a compound's gap is typically 1 to 2 eV too narrow, and can close."], "structure": {"cell": {"a": 6.689, "b": 7.351, "c": 9.829, "beta": 111.9}, "sites": [["Cs", "2e", 0.2447, 0.25, 0.0592], ["Sr", "2e", 0.2287, 0.25, 0.5541], ["Cu", "2e", 0.793, 0.25, 0.6844], ["Br", "2e", 0.5724, 0.25, 0.4259], ["Br", "2e", 0.6148, 0.25, 0.8554], ["Br", "4f", 0.0373, 0.5107, 0.7186]], "relaxed_in": "r²SCAN+rVV10", "starting_structure": "a calculated one from the Alexandria database"}, "values": {"mean_charges_e": {"Cs": 0.85, "Sr": 1.6, "Cu": 0.48, "Br": -0.73}, "mean_basin_volumes_Å3": {"Cs": 38.8, "Sr": 19.6, "Cu": 14.8, "Br": 37.8}}, "ground_state": {"method": "r²SCAN+rVV10", "program": "our DFT code", "energy_above_hull_meV_per_atom": 15, "magnetic_order": "none"}, "run_times": {"this_property": ["Our DFT code, r²SCAN+rVV10 single point with Bader charges (14 atoms, 90 k-points): 23 s on 16 vCPUs (Intel Xeon)."]}}